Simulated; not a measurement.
{"formula": "Ni2ZnGe", "space_group": "Fm-3m", "property": "surface energy and work function", "of": {"face": "(1 0 0)", "termination": "half a plane of Ni, with ZnGe at 1.43 Å beneath it as cut"}, "method": {"name": "r²SCAN on a slab", "program": "dft", "known_error": "In our r²SCAN tests, work functions were 0.2 eV too low on average and up to 0.7 (37 faces of 16 crystals), and five elements' mean surface energies within 21% of measurement; compounds' are untested."}, "notes": ["The slab has no spin, so any moment that Ni would take up at the face is left out.", "The surface stress is rough: in our test on one face of a metal, it went from 0.8 to 1.9 N/m with the mesh and the thickness.", "The cut leaves half of one plane on each side, and a face that ends in a whole plane can have very different values.", "The cut breaks 24.3 Ni–Ge (2.48 Å), 24.3 Ni–Ni (2.87 Å), 24.3 Ni–Zn (2.48 Å) and 12.2 Zn–Ge (2.87 Å) bonds per nm², for the two new faces together.", "The slab is bare and stoichiometric. A learned potential (PET-OMat) chose its cut and starting positions, from which r²SCAN relaxed it. A reconstruction may have been missed, and no other thickness was tried."], "values": {"surface_energy_J_per_m2": 1.76, "work_function_eV": 4.55, "tensile_surface_stress_averaged_over_directions_N_per_m": 1.3, "outer_atoms_move_out_from_slab_middle_A": {"Ni": -0.33}}, "structure": {"cell": {"a": 5.736}, "sites": [["Ni", "8c", 0.25, 0.25, 0.25], ["Zn", "4a", 0, 0, 0], ["Ge", "4b", 0.5, 0.5, 0.5]], "relaxed_in": "r²SCAN", "starting_structure": "a calculated one from the Materials Project", "slab": {"atoms": 40, "thickness_A": 14.3, "surface_cell": {"a": 5.74, "b": 5.74, "gamma": 90.0}}}, "ground_state": {"method": "r²SCAN", "program": "dft", "energy_above_hull_meV_per_atom": 49, "magnetic_order": "none"}, "notes_on_the_results": {"notes": ["Another cut of this face gives 1.78 J/m², as the mean of its two sides.", "Another cut of this face gives 1.66 J/m²."]}, "run_times": {"this_property": ["The learned potential PET-OMat, first guess at the structure, which DFT may not use (4 atoms): 9 s on 4 vCPUs (AMD EPYC).", "The learned potential PET-OMat, screening and relaxations of candidate slabs, 3 runs (at most 112 atoms): from 29 s (1 face) to 78 s (7 faces) on 16 vCPUs, summing to 2.4 min.", "r²SCAN relaxation in a fixed cell (28 atoms, 63 k-points, cell with vacuum, 4 steps): 88 s on 4 vCPUs (Intel Xeon Platinum 8488C).", "r²SCAN single point (28 atoms, 140 k-points, cell with vacuum): 72 s on 16 vCPUs (AMD EPYC).", "r²SCAN single point (4 atoms, 4,480 k-points): 41 s on 4 vCPUs (Intel Xeon 6975P-C).", "r²SCAN relaxation in a fixed cell, 6 runs (cell with vacuum): from 18 s (20 atoms, 81 k-points, 5 steps) to 88 s (40 atoms, 54 k-points, 4 steps) on 16 vCPUs (AMD EPYC), summing to 4.6 min.", "r²SCAN single point, 7 runs: from 21 s (20 atoms, 196 k-points, cell with vacuum) to 1.9 min (40 atoms, 112 k-points, cell with vacuum) on 16 vCPUs (AMD EPYC), summing to 6.3 min.", "r²SCAN single point, 3 runs: from 38 s (4 atoms, 3,920 k-points) to 63 s (8 atoms, 2,300 k-points) on 4 vCPUs (AMD EPYC), summing to 2.3 min.", "Together these used 4.2 vCPU-hours.", "These runs were for 7 cuts of its faces together."]}}